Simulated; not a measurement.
{"formula": "Cd5Se4S", "space_group": "P3m1", "property": "point defect", "of": {"defect": "S vacancy", "site": ["S", "1b", "1/3", "2/3", 0.0207]}, "method": {"name": "HSE06 supercell at one k-point, with the atoms held where r²SCAN+rVV10 left them after a search in PBEsol, and corrected for its size", "program": "VASP 6.6.1, with our DFT code for the band gap and the permittivities, our DFT code for the step to the valence-band top, and pydefect 0.10.1 for the correction", "known_error": "Seven anion vacancies' levels were 0.5 eV from measured ones on average. Any check of this hybrid's levels against measurement, here or in the notes, used r²SCAN's step from the supercell's highest filled level to the valence-band top. None was repeated with the hybrid's own step, which is used here. That step is calculated in our DFT code, and is taken to be the same in VASP. At its one k-point the perfect supercell has relaxed to a structure that differs by 0.06 Å (root mean square) from the crystal's own cell. The band edges are that cell's, and the supercell's may differ, so the levels' places in the gap are less sure."}, "notes": ["Only the nearest neighbours are listed, so longer bonds may be left out."], "caution": "Some of these results are doubtful; see the notes after them.", "values": {"host_band_gap_eV": 1.57, "stable_charges": [2, 0], "further_charges_may_be_stable": true, "transition_levels": [{"charges": "+2/0", "above_valence_band_eV": 0.82, "below_conduction_band_eV": 0.75}]}, "structure": {"cell": {"a": 4.281, "c": 34.916}, "sites": [["Cd", "1a", 0, 0, 0], ["Cd", "1a", 0, 0, 0.1952], ["Cd", "1a", 0, 0, 0.3902], ["Cd", "1a", 0, 0, 0.5934], ["Cd", "1a", 0, 0, 0.7966], ["Cd", "1b", "1/3", "2/3", 0.0934], ["Cd", "1b", "1/3", "2/3", 0.2885], ["Cd", "1b", "1/3", "2/3", 0.4918], ["Cd", "1b", "1/3", "2/3", 0.695], ["Cd", "1b", "1/3", "2/3", 0.8983], ["Se", "1a", 0, 0, 0.1193], ["Se", "1a", 0, 0, 0.3145], ["Se", "1a", 0, 0, 0.5177], ["Se", "1a", 0, 0, 0.7209], ["Se", "1a", 0, 0, 0.9241], ["Se", "1b", "1/3", "2/3", 0.4161], ["Se", "1b", "1/3", "2/3", 0.6193], ["Se", "1b", "1/3", "2/3", 0.8225], ["S", "1b", "1/3", "2/3", 0.0207], ["S", "1b", "1/3", "2/3", 0.2159]], "relaxed_in": "r²SCAN+rVV10", "starting_structure": "a calculated one from the Alexandria database"}, "ground_state": {"method": "r²SCAN+rVV10", "program": "our DFT code", "energy_above_hull_meV_per_atom": 5, "magnetic_order": "none"}, "notes_on_the_results": {"notes": ["Charges from +2 to 0 were calculated, in a supercell of 80 atoms whose images lie 8.6 Å apart. There, at one mean-value k-point, away from Γ, VASP relaxed eight defect structures with PBEsol, and then, with r²SCAN+rVV10, the best at each charge that the defect held. A relaxation stops, often at its first step in the second functional, once it is predicted to gain under 4 meV more in the first or 8 meV in the second, and that gain is counted. One that runs out of steps may have up to 50 meV left. The size correction (after Kumagai and Oba) uses a static permittivity taken as 9.3 to 9.8 by axis. In our DFT code's perturbation theory with r²SCAN a polar vibration is too near zero in frequency to fix the permittivity, and that vibration is taken as real and very soft. Of two sites it is on the one that is lowest at a charge of +2, by 0.16 eV in PBEsol. Its other charges were started only there, and on another site its levels may differ.", "VASP then ran HSE06 on three of the defect's structures and on the perfect cell, with the atoms held. Those are the states that were stable in r²SCAN or might become so, and the hybrid hasn't tested any other charge. The valence-band top is the perfect cell's highest level, moved by HSE06's own step from its k-point to the true top, and the gap of 1.6 eV is HSE06's by our DFT code. The step from the perfect cell's highest filled level to the valence-band top is 0.25 eV, by two HSE06 runs in our DFT code on r²SCAN+rVV10's structures: the perfect supercell at its one k-point, and the crystal's own cell on a k-mesh. Having only one k-point shifts that level, usually downwards through the exact exchange, and counting the step from it cancels that error.", "As the Fermi level rises through the gap, the defect's charge goes from +2 to 0. (+2/0) lies 0.82 eV above the valence-band top and 0.75 eV below the conduction-band bottom. It takes more than one electron at once (negative U), and there the charge +1 lies 0.42 eV higher. No negative state was found to be stable in the gap.", "Counting from the valence-band top, the study from r²SCAN+rVV10's energies, in the same gap, has (+2/0) at 0.68 eV.", "At a charge of +2, one Cd atom nearby moves 1.2 Å away from the site, and then has 3 Se at 2.55 to 2.58 Å and 1 S at 2.99 Å. At a charge of 0, its 4 nearest Cd (at first 2.54 to 2.58 Å away) move by up to 0.8 Å outwards and 0.7 Å inwards.", "No run was made at a negative charge, since the search stops where PBEsol shows no level of the defect's own for more electrons, so such a state isn't ruled out. Not every starting structure settled in the search for a distortion that traps an electron at a charge of +2, so a lower state at a charge of +1 may have been missed.", "The remaining notes are on the crystal's structure and ground state.", "At its size, the gap in r²SCAN+rVV10 is typically 20 to 40% too narrow, by our tests, and can be under half the real one."]}, "run_times": {"this_property": ["Our DFT code, r²SCAN single point (20 atoms, 27 k-points): 28 s on 4 vCPUs (AMD EPYC).", "Our DFT code, r²SCAN single point (20 atoms, 144 k-points): 23 s on 16 vCPUs (AMD EPYC).", "Our DFT code, r²SCAN single point with band energies (20 atoms, 27 k-points, bands at 26 k-points): 19 s on 16 vCPUs (AMD EPYC).", "Our DFT code, r²SCAN single point with band energies (20 atoms, 27 k-points, bands at 6 k-points): 28 s on 4 vCPUs (AMD EPYC).", "Our DFT code, HSE06 single point (20 atoms, 49 k-points): 3.8 min on 16 vCPUs (AMD EPYC).", "Our DFT code, r²SCAN single point with band energies (20 atoms, 49 k-points, bands at 4 k-points): 1.7 min on 4 vCPUs (AMD EPYC 7R43).", "Our DFT code, r²SCAN DFPT Γ-point phonons, permittivity and Born charges with their ground state (20 atoms, 64 k-points, 200-point k-mesh for the density and further k-points of its own for the field's response): 6.2 min on 16 vCPUs (Intel Xeon 6975P-C).", "pydefect, finite-size charge corrections, 16 runs: 2 to 6 s each on 4 vCPUs, summing to 48 s.", "Our DFT code, HSE06 single point of the perfect supercell for the step to the valence-band top (80 atoms, 1 k-point): 70 s on 16 vCPUs (Intel Xeon).", "Our DFT code, HSE06 single point with band edges for the step to the valence-band top (20 atoms, 49 k-points): 65 s on 16 vCPUs (Intel Xeon).", "Its runs, timed or not, include those on the perfect crystal, and the semilocal search for the defect's structures."]}}